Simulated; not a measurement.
{"formula": "GePS", "space_group": "Pnna", "property": "one free layer's structure and bands, and the energy to peel it off the crystal", "method": {"name": "r²SCAN+rVV10, with HSE06 for the gap that is marked so", "program": "dft", "known_error": "In our tests its exfoliation energies lay within the wide scatter of measurements for three crystals and 35% under the one measurement for a fourth, the gaps of 11 monolayers were on average a fifth narrower than tunnelling spectra give on a substrate (which itself narrows them), and the ionisation energies of three dichalcogenides were within 0.15 eV of the usual values on a substrate, so that with the narrow gaps their affinities came out 0.4 to 0.6 eV too large, while wide-gap BN's ionisation energy was 1.5 eV too small. Those tests were all without HSE06."}, "notes": ["X lies along the layer's a, and Y along its b.", "The layer's values leave out spin–orbit coupling.", "The layer was relaxed with about 14 Å of vacuum between its images, keeping its symmetry, and wasn't tested for distortions or unstable vibrations. Its cell is converged to about 0.3% by its stress, with any steps made between relaxations in fixed cells.", "The space group and the ground state are the bulk crystal's, as are the sizes of the errors in the later notes, though their warnings about the method hold for the layer too.", "The remaining notes are on the crystal's structure and ground state.", "The gap in r²SCAN+rVV10 is typically 20 to 30% too narrow, by our tests."], "caution": "Some of these results are doubtful; see the notes after them.", "structure": {"free_layer": {"layer_group_in_its_standard_setting": "p2_122", "cell": {"a": 4.832, "b": 9.745, "gamma": 90.0}, "columns": ["element", "x", "y", "height_Å"], "atoms": [["Ge", 0.0, 0.5, -0.236], ["Ge", 0.451, 0.75, 0.0], ["Ge", 0.5491, 0.25, 0.0], ["Ge", 0.0, 0.0, 0.236], ["P", 0.337, 0.0798, -1.298], ["P", 0.663, 0.9202, -1.298], ["P", 0.337, 0.4202, 1.298], ["P", 0.663, 0.5798, 1.298], ["S", 0.1774, 0.6581, -1.577], ["S", 0.8226, 0.3419, -1.577], ["S", 0.1774, 0.8419, 1.577], ["S", 0.8226, 0.1581, 1.577]], "relaxed_in": "r²SCAN+rVV10"}, "bulk_crystal": {"cell": {"a": 4.857, "b": 9.742, "c": 11.387}, "sites": [["Ge", "4c", 0.25, 0, 0.2337], ["Ge", "4d", 0.701, 0.25, 0.25], ["P", "8e", 0.0892, 0.5808, 0.8665], ["S", "8e", 0.0759, 0.6569, 0.3862]], "relaxed_in": "r²SCAN+rVV10", "starting_structure": "a guess, made by putting other elements into another crystal's structure, and relaxing or resizing it with learned potentials"}}, "values": {"exfoliation_energy_meV_per_Å2": 17.7, "exfoliation_energy_meV_per_atom": 70, "layer_band_gap_eV": 2.36, "layer_gap_is_direct": true, "layer_valence_top_at": "a point 0.5 of the way from Γ to X", "layer_conduction_bottom_at": "a point 0.5 of the way from Γ to X", "layer_band_gap_hse06_eV": 2.97, "layer_ionisation_energy_eV": 6.31, "layer_electron_affinity_eV": 3.95, "layer_magnetic_order": "none", "layer_thickness_between_outermost_nuclei_Å": 3.15, "layer_strain_when_freed_percent": {"least": -0.5, "greatest": 0.0}, "layer_spacing_in_the_crystal_Å": 5.69, "shortest_contact_between_layers_Å": 3.53}, "ground_state": {"method": "r²SCAN+rVV10", "program": "dft", "energy_above_hull_meV_per_atom": 0, "magnetic_order": "none"}, "notes_on_the_results": {"notes": ["Where the edges lie is less sure than the gap, since other valleys may come close.", "In HSE06, by the DFT code, at the same positions and without spin–orbit coupling, the layer's gap is 2.97 eV, direct or nearly so. The crystal's gap in HSE06 is 2.49 eV.", "The shortest contact between the crystal's layers is P–P, which may be partly a chemical bond, unlike those in the van der Waals crystals of our tests."]}, "run_times": {"this_property": ["r²SCAN+rVV10 single point, 6 runs (24 atoms, 45 k-points): 8 to 14 s each on 16 vCPUs (AMD EPYC), summing to 66 s.", "r²SCAN+rVV10 single point, 2 runs (12 atoms, 15 k-points, cell with vacuum): 12 to 16 s each on 4 vCPUs (AMD EPYC).", "r²SCAN+rVV10 relaxation in a fixed cell, 4 runs (12 atoms, 15 k-points, cell with vacuum): from 9 s to 11 s (both of those: 5 steps) on 16 vCPUs (AMD EPYC), summing to 40 s.", "r²SCAN+rVV10 single point with band energies, 3 runs (12 atoms, 15 k-points, cell with vacuum): from 20 s (bands at 42 k-points) to 24 s (bands at 37 k-points) on 16 vCPUs (AMD EPYC), summing to 64 s.", "HSE06 single point with band energies, 2 runs: 31 s (12 atoms, 8 k-points, bands at 3 k-points, cell with vacuum) and 34 s (24 atoms, 20 k-points, bands at 6 k-points) on 32 vCPUs (AMD EPYC).", "Together these used 82 vCPU-minutes."]}}